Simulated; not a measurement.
{"formula": "C9H6AuClN3PS3", "space_group": "P-1", "property": "electric field gradients and quadrupole couplings", "method": {"name": "r²SCAN+rVV10", "program": "dft", "known_error": "These runs use's own PAW data, which differ from the ground state's."}, "notes": ["The gradients are for atoms at rest. Vzz is the tensor's principal value of largest size. A coupling is the size of eQVzz/h, for the isotope's tabulated quadrupole moment Q (Stone, IAEA, INDC(NDS)-0833, 2021). A site's number counts its element's sites in the structure's order.", "Spin–orbit coupling is left out, which can move the gradients at and beside Au. In our tests it moved some heavy elements' by next to nothing, and Bi's in Bi₂Se₃ by over half.", "Our tests had no ²H, and no ¹⁴N in a molecule. Where water or a CH₃, NH₃ or NH₄ group turns, a measured coupling is an average, and can be far smaller.", "The remaining notes are on the crystal's structure and ground state.", "In a crystal of molecules, the gap in r²SCAN+rVV10 was typically 35 to 45% narrower than by G₀W₀ in our tests."], "values": {"sites": {"Au": {"Vzz_1e21_V_per_m2": -55.7, "asymmetry": 0.18, "Vzz_axis": "along its bonds to Cl and P", "isotope": "197Au", "quadrupole_coupling_size_MHz": 737, "highest_NQR_line_MHz": 371}, "C1": {"Vzz_1e21_V_per_m2": -2.82, "asymmetry": 0.15}, "C2": {"Vzz_1e21_V_per_m2": -1.51, "asymmetry": 0.57}, "C3": {"Vzz_1e21_V_per_m2": -2.5, "asymmetry": 0.69}, "C4": {"Vzz_1e21_V_per_m2": -1.57, "asymmetry": 0.52}, "C5": {"Vzz_1e21_V_per_m2": -2.71, "asymmetry": 0.13}, "C6": {"Vzz_1e21_V_per_m2": -2.11, "asymmetry": 0.73}, "C7": {"Vzz_1e21_V_per_m2": -2.46, "asymmetry": 0.78}, "C8": {"Vzz_1e21_V_per_m2": -2.73, "asymmetry": 0.21}, "C9": {"Vzz_1e21_V_per_m2": -1.71, "asymmetry": 0.41}, "P": {"Vzz_1e21_V_per_m2": -7.47, "asymmetry": 0.08}, "N1": {"Vzz_1e21_V_per_m2": -8.7, "asymmetry": 0.2, "isotope": "14N", "quadrupole_coupling_size_MHz": 4.3, "highest_NQR_line_MHz": 3.44}, "N2": {"Vzz_1e21_V_per_m2": -8.94, "asymmetry": 0.24, "isotope": "14N", "quadrupole_coupling_size_MHz": 4.42, "highest_NQR_line_MHz": 3.58}, "N3": {"Vzz_1e21_V_per_m2": -9.13, "asymmetry": 0.26, "isotope": "14N", "quadrupole_coupling_size_MHz": 4.51, "highest_NQR_line_MHz": 3.68}, "H1": {"Vzz_1e21_V_per_m2": 2.79, "asymmetry": 0.08, "isotope": "2H", "quadrupole_coupling_size_MHz": 0.193, "highest_NQR_line_MHz": 0.148}, "H2": {"Vzz_1e21_V_per_m2": 2.82, "asymmetry": 0.06, "isotope": "2H", "quadrupole_coupling_size_MHz": 0.195, "highest_NQR_line_MHz": 0.149}, "H3": {"Vzz_1e21_V_per_m2": 2.6, "asymmetry": 0.08, "isotope": "2H", "quadrupole_coupling_size_MHz": 0.18, "highest_NQR_line_MHz": 0.138}, "H4": {"Vzz_1e21_V_per_m2": 2.72, "asymmetry": 0.06, "isotope": "2H", "quadrupole_coupling_size_MHz": 0.188, "highest_NQR_line_MHz": 0.144}, "H5": {"Vzz_1e21_V_per_m2": 2.8, "asymmetry": 0.08, "isotope": "2H", "quadrupole_coupling_size_MHz": 0.194, "highest_NQR_line_MHz": 0.149}, "H6": {"Vzz_1e21_V_per_m2": 2.8, "asymmetry": 0.06, "isotope": "2H", "quadrupole_coupling_size_MHz": 0.194, "highest_NQR_line_MHz": 0.148}, "S1": {"Vzz_1e21_V_per_m2": 14.6, "asymmetry": 0.15, "isotope": "33S", "quadrupole_coupling_size_MHz": 24.4, "highest_NQR_line_MHz": 12.3}, "S2": {"Vzz_1e21_V_per_m2": 15.3, "asymmetry": 0.22, "isotope": "33S", "quadrupole_coupling_size_MHz": 25.7, "highest_NQR_line_MHz": 13.0}, "S3": {"Vzz_1e21_V_per_m2": 15.3, "asymmetry": 0.24, "isotope": "33S", "quadrupole_coupling_size_MHz": 25.7, "highest_NQR_line_MHz": 13.0}, "Cl": {"Vzz_1e21_V_per_m2": 15.8, "asymmetry": 0.08, "isotope": "35Cl", "quadrupole_coupling_size_MHz": 31.3, "highest_NQR_line_MHz": 15.7}}}, "structure": {"cell": {"a": 8.45, "b": 8.598, "c": 9.496, "alpha": 91.24, "beta": 98.21, "gamma": 105.45}, "sites": [["Au", "2i", 0.0584, 0.4833, 0.3034], ["C", "2i", 0.0211, 0.0675, 0.1763], ["C", "2i", 0.1663, 0.861, 0.1868], ["C", "2i", 0.1772, 0.1128, 0.1392], ["C", "2i", 0.2866, 0.634, 0.0394], ["C", "2i", 0.299, 0.1267, 0.5419], ["C", "2i", 0.335, 0.4843, 0.8687], ["C", "2i", 0.3638, 0.2863, 0.5193], ["C", "2i", 0.4108, 0.6329, 0.8257], ["C", "2i", 0.4292, 0.7465, 0.3256], ["P", "2i", 0.2311, 0.6789, 0.2095], ["N", "2i", 0.2584, 0.9954, 0.1455], ["N", "2i", 0.2654, 0.4851, 0.9895], ["N", "2i", 0.4828, 0.6431, 0.4056], ["H", "2i", 0.066, 0.8613, 0.82], ["H", "2i", 0.1815, 0.0455, 0.4944], ["H", "2i", 0.2343, 0.2315, 0.1051], ["H", "2i", 0.304, 0.3581, 0.4488], ["H", "2i", 0.3278, 0.3706, 0.8138], ["H", "2i", 0.4689, 0.6603, 0.7316], ["S", "2i", 0.0246, 0.1274, 0.7781], ["S", "2i", 0.3952, 0.7809, 0.9404], ["S", "2i", 0.4339, 0.0618, 0.6622], ["Cl", "2i", 0.1073, 0.7183, 0.5826]], "relaxed_in": "r²SCAN+rVV10", "starting_structure": "a measured one from the Crystallography Open Database"}, "ground_state": {"method": "r²SCAN+rVV10", "program": "dft", "energy_above_hull_meV_per_atom": 363, "magnetic_order": "none"}, "notes_on_the_results": {"notes": ["By Löwdin's projections in the DFT code, Au's d orbitals hold 9.65 electrons, and dxy + dx²−y² − (dxz + dyz)/2 − dz² is +0.26, with z along the axis of Vzz. These counts move charge from anions to cations, so they compare only between sites with like neighbours, and to about 0.03 electron. A positive imbalance makes Vzz more positive, but uneven p orbitals, which aren't counted, often outweigh it.", "The gradient at Au is less sure than the known error says. Those of linear gold(I) were 11 to 38% too small, and those of square-planar gold(III) up to 1.9 mm/s off, most of all where the measured one is near zero."]}, "run_times": {"this_property": ["r²SCAN+rVV10 single point with electric field gradients (48 atoms, 64 k-points): 52 s on 4 vCPUs (Intel Xeon).", "r²SCAN+rVV10 single point (48 atoms, 64 k-points): 56 s on 16 vCPUs (Intel Xeon).", "Together these used 18 vCPU-minutes."]}}